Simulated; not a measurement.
{"formula": "ZrMoO4", "space_group": "I4_1/amd", "property": "dielectric response", "method": {"name": "r²SCAN+U (U = 2.7 eV on Mo) finite displacements for the vibrations and the Born charges, by forces and Berry phases, and HSE06 perturbation theory for the electronic permittivity, at 0 K, in its magnetic order", "program": "dft", "known_error": "In our tests of this method on magnetic insulators in which HSE06 gave a value, most of them with a U, the electronic permittivity was typically 5% from the measured one (12 crystals, whose mean errors reached 10%), and the static one typically 7% (15, many measured at room temperature, whose mean errors reached 21%), but no tested crystal had a moment on a 4d or 5d metal."}, "notes": ["Perturbation theory here doesn't take r²SCAN with spin, so the electronic permittivity is HSE06's, on the same structure.", "The indices and the reflectance, at normal incidence, hold well below the gap and above the vibrations, and the polarisability is by Clausius and Mossotti's relation. A single permittivity is a mean over directions, and the single index and the reflectance follow from the mean electronic permittivity. The principal indices are listed lowest first, and the birefringence is their spread.", "Tensors have x along a and y in the plane of a and b, and a Born tensor is that of the atom at its site's listed position, with a row for each direction of the field.", "The listed frequencies are harmonic, at Γ and transverse, with each degenerate set given once, and a negative one is imaginary. Stability away from Γ wasn't calculated.", "The remaining notes are on the crystal's structure and ground state.", "The gap in r²SCAN+U may be too narrow, but a U on Mo or W can also open a gap in a crystal that is really a metal.", "r²SCAN+U can choose the wrong magnetic order, or give one to a crystal that really has none."], "caution": "The crystal's structure or ground state is in some doubt; see the notes after the results.", "structure": {"origin_choice": 2, "cell": {"a": 5.018, "c": 10.034}, "sites": [["Zr", "4a", 0, 0.75, 0.125], ["Mo", "4b", 0, 0.25, 0.375], ["O", "16f", 0.2562, 0, 0]], "relaxed_in": "r²SCAN+U (U = 2.7 eV on Mo)", "starting_structure": "a calculated one from the Alexandria database"}, "values": {"static_permittivity": null, "electronic_permittivity": 5.8, "ionic_permittivity": null, "refractive_index": 2.41, "principal_refractive_indices": [2.4, 2.4, 2.426], "birefringence": 0.026, "reflectance_below_the_gap": 0.171, "electronic_polarisability_Å3_per_formula_unit": 9.28, "static_permittivity_tensor": null, "electronic_permittivity_tensor": [[5.76, 0, 0], [0, 5.76, 0], [0, 0, 5.89]], "born_charges_e": [{"site": "Zr", "mean": 5.74, "tensor": [[5.87, 0, 0], [0, 5.87, 0], [0, 0, 5.47]]}, {"site": "Mo", "mean": 5.09, "tensor": [[4.96, 0, 0], [0, 4.96, 0], [0, 0, 5.34]]}, {"site": "O", "mean": -2.71, "tensor": [[-2.72, 0, 0], [0, -2.69, -0.21], [0, -0.17, -2.7]]}], "infrared_active_frequencies_cm-1": [161, 257, 328, 338, 352, 473, 591], "permittivity_that_each_adds": null, "other_optical_frequencies_cm-1": [-64, 161, 166, 174, 187, 276, 318, 343, 356, 463, 565, 576, 587, 604, 658, 677, 687], "highest_polar_longitudinal_frequency_cm-1": 664}, "ground_state": {"method": "r²SCAN+U", "program": "dft", "energy_above_hull_meV_per_atom": 46, "magnetic_order": "ferromagnetic"}, "notes_on_the_results": {"notes": ["The static permittivity is too unsure to count as a result. A vibration at Γ is imaginary, at 64i cm⁻¹, so in r²SCAN+U the crystal would distort, unless zero-point motion or heat holds it. The ions' response holds only at a minimum. Moving the atoms along the vibration at 64i cm⁻¹ would lower the space group to I4_1/a. As calculated, the static permittivity would be 24.9 in the plane of a and b and 25.1 along c, with a mean of 25.0.", "The lowest optical vibration's kinetic energy is 100% O, and the highest one's 100% O.", "The structure's symmetry forbids piezoelectricity.", "For comparison, the crystal was relaxed again and calculated wholly in PBEsol, with a U of 4.38 eV on Mo. Its volume there is 1.3% smaller. Its gap on the k-mesh is then 2.59 eV. That gives a mean electronic permittivity of 6.51 and a static one of 24.7, with the lowest vibration at 105 cm⁻¹. That relaxation, and any run in PBEsol with phonons or Berry phases, count in this record's times, but not in its values.", "The remaining notes are on the crystal's structure and ground state.", "The gap depends on the magnetic order: on the k-points of the final runs in r²SCAN+U, an order with opposed spins at +1.4 meV per Mo has a gap about 0.4 eV wider than the given order's.", "A U works against bonds between atoms of Mo or W, and favours moments in their place. In this crystal, atoms of Mo or W have moments, and their polyhedra share edges or faces. Not all such neighbours really bond. But if these do, their moments, their couplings and the gap may be false, and a form with shorter bonds may be more stable. An oxide may also seem much more stable than it is: of 36 with such moments, the U lowered the energy above the hull in 28, and by over 100 meV per atom in 11."]}, "run_times": {"this_property": ["r²SCAN+U finite-difference Γ-point phonons with their ground state (12 atoms, 75 k-points, spin-polarised): 30 s on 16 vCPUs (AMD EPYC).", "r²SCAN+U single point with Berry-phase polarisation, 5 runs (12 atoms, 5×5×5 k-mesh, spin-polarised): 10 to 24 s each on 4 vCPUs, summing to 95 s.", "r²SCAN+U single point with Berry-phase polarisation, 3 runs (12 atoms, 5×5×5 k-mesh, spin-polarised): 12 to 17 s each on 16 vCPUs (AMD EPYC), summing to 42 s.", "HSE06 single point (12 atoms, 16 k-points, spin-polarised): 19 s on 16 vCPUs (AMD EPYC).", "HSE06 DFPT permittivity and Born charges with their ground state (12 atoms, 16 k-points, further k-points of its own for the field's response, spin-polarised): 1.9 min on 16 vCPUs (AMD EPYC).", "PBEsol+U single point, 5 runs (12 atoms, spin-polarised): from 6 s (75 k-points) to 11 s (288 k-points) on 4 vCPUs (AMD EPYC), summing to 36 s.", "PBEsol+U search for the lowest filling of the orbitals, 2 runs (12 atoms, 16 k-points, spin-polarised, light settings): 3 to 4 s each on 4 vCPUs (AMD EPYC).", "PBEsol+U relaxation (12 atoms, 75 k-points, spin-polarised, 5 steps): 11 s on 4 vCPUs (AMD EPYC).", "PBEsol+U single point with band energies, 3 runs (12 atoms, 288 k-points, spin-polarised): from 13 s (bands at 45 k-points) to 17 s (bands at 61 k-points) on 4 vCPUs (AMD EPYC), summing to 43 s.", "PBEsol+U DFPT Γ-point phonons, permittivity and Born charges with their ground state (12 atoms, 128 k-points, further k-points of its own for the field's response, spin-polarised): 35 s on 16 vCPUs (AMD EPYC).", "Together these used 77 vCPU-minutes."]}}